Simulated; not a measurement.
{"formula": "LaAg2BiS4", "space_group": "P2/m", "property": "Seebeck coefficient against doping and temperature", "of": {"carriers": "electrons"}, "method": {"name": "Boltzmann equation at a constant relaxation time, on r²SCAN's bands with spin–orbit coupling", "program": "The DFT code and BoltzTraP2 26.3.1", "known_error": "In our tests on 18 doped crystals with gaps under 1 eV in r²SCAN, it missed 76 measured coefficients by 24 μV/K in the median, and nine in ten by under 100."}, "notes": ["BoltzTraP2 interpolated the bands from 611 k-points that symmetry leaves distinct, and misses further points near the edges by about 2 meV.", "Each mass is that of one parabolic band with as many electrons and the same conductivity or Seebeck coefficient. Those are of the electrons alone, and count the undoped crystal's own among them.", "The values without an axis are for grains of all orientations side by side. In so low a symmetry the axes are the conductivity's principal ones, which are found anew at each doping and temperature.", "While one sign of carrier conducts, the coefficient depends on how the relaxation time changes with energy, and not on its length. The second set of values has scattering in proportion to the density of states, which in doped crystals missed measurements by more, nearly always falling short, and sometimes had the wrong sign.", "Doping only moves the Fermi level in the static crystal's bands, which is crude at 10²¹ per cm³. Phonon drag and polarons are left out, and whether the crystal can be so doped or so heated isn't calculated.", "The remaining notes are on the crystal's structure and ground state.", "r²SCAN puts Cu's and Ag's filled d levels too high, so such a compound's gap is typically 0.6 to 1.1 eV too narrow, and can close.", "With spin–orbit coupling a gap in r²SCAN is usually too narrow, so it needn't be nearer the real one than the gap without."], "caution": "Some of these results are doubtful; see the notes after them.", "values": {"net_doping_per_cm3": [1e+18, 1e+19, 1e+20, 1e+21], "seebeck_coefficient_microvolt_per_K": {"300 K": [-447, -257, -109, -26], "600 K": [-556, -364, -184, -54], "900 K": [-171, -404, -234, -80]}, "seebeck_coefficient_with_scattering_by_density_of_states_microvolt_per_K": {"300 K": [-368, -184, -47, 6], "600 K": [-472, -279, -108, -5], "900 K": [-314, -333, -156, -22]}, "seebeck_coefficient_by_axis_microvolt_per_K": {"best conducting": {"300 K": [-450, -260, -116, -25], "600 K": [-567, -373, -193, -49], "900 K": [-326, -419, -239, -71]}, "second": {"300 K": [-440, -249, -98, -23], "600 K": [-535, -346, -164, -57], "900 K": [23, -372, -216, -93]}, "third": {"300 K": [-451, -258, -97, -44], "600 K": [-540, -351, -170, -84], "900 K": [47, -380, -235, -114]}}, "conductivity_over_relaxation_time_1e18_per_ohm_m_s": {"300 K": [0.071, 0.71, 6.9, 43], "600 K": [0.066, 0.65, 6.2, 41], "900 K": [0.15, 0.59, 5.4, 38]}, "conductivity_over_relaxation_time_by_axis_1e18_per_ohm_m_s": {"best conducting": {"300 K": [0.13, 1.3, 13, 96], "600 K": [0.13, 1.3, 12, 88], "900 K": [0.26, 1.2, 11, 79]}, "second": {"300 K": [0.056, 0.56, 5.0, 20], "600 K": [0.047, 0.46, 4.1, 20], "900 K": [0.12, 0.38, 3.4, 20]}, "third": {"300 K": [0.028, 0.29, 2.7, 13], "600 K": [0.025, 0.25, 2.2, 14], "900 K": [0.074, 0.22, 1.9, 14]}}, "undoped_seebeck_coefficient_microvolt_per_K": {"600 K": 79, "900 K": 34}, "undoped_seebeck_coefficient_with_scattering_by_density_of_states_microvolt_per_K": {"600 K": -225, "900 K": -202}, "undoped_seebeck_coefficient_by_axis_microvolt_per_K": {"best conducting": {"600 K": -204, "900 K": -164}, "second": {"600 K": 327, "900 K": 237}, "third": {"600 K": 351, "900 K": 246}}, "undoped_conductivity_over_relaxation_time_1e18_per_ohm_m_s": {"600 K": 0.0061, "900 K": 0.14}, "undoped_conductivity_over_relaxation_time_by_axis_1e18_per_ohm_m_s": {"best conducting": {"600 K": 0.0087, "900 K": 0.21}, "second": {"600 K": 0.0062, "900 K": 0.13}, "third": {"600 K": 0.0034, "900 K": 0.078}}, "undoped_carriers_of_each_sign_per_cm3": {"600 K": 4.5e+16, "900 K": 1.2e+18}, "fermi_level_above_the_conduction_band_bottom_eV": {"300 K": [-0.06, 0.0, 0.11, 0.35], "600 K": [-0.19, -0.07, 0.07, 0.33], "900 K": [-0.31, -0.17, 0.02, 0.31]}, "conductivity_mass_in_electron_masses": {"300 K": [0.39, 0.39, 0.41, 0.66], "600 K": [0.43, 0.43, 0.45, 0.69], "900 K": [0.49, 0.49, 0.52, 0.75]}, "seebeck_mass_in_electron_masses": {"300 K": [0.7, 0.72, 0.86, 0.87], "600 K": [0.84, 0.84, 0.9, 0.91], "900 K": [0.9, 0.9, 0.92, 0.93]}, "highest_power_factor_over_relaxation_time_1e10_W_per_m_K2_s": {"300 K": 8.6, "600 K": 22, "900 K": 35}, "doping_at_that_power_factor_per_cm3": {"300 K": 2e+20, "600 K": 2e+20, "900 K": 3e+20}, "seebeck_coefficient_at_that_power_factor_microvolt_per_K": {"300 K": -87, "600 K": -141, "900 K": -160}, "with_a_coefficient_of_at_least_100_microvolt_per_K": {"highest_power_factor_over_relaxation_time_1e10_W_per_m_K2_s": {"300 K": 8.4}, "doping_at_that_power_factor_per_cm3": {"300 K": 1e+20}, "seebeck_coefficient_at_that_power_factor_microvolt_per_K": {"300 K": -101}}, "gap_of_these_bands_eV": 0.74}, "structure": {"cell": {"a": 6.639, "b": 4.141, "c": 7.183, "beta": 112.1}, "sites": [["Ag", "1a", 0, 0, 0], ["Ag", "1f", 0, 0.5, 0.5], ["La", "1e", 0.5, 0.5, 0], ["Bi", "1g", 0.5, 0, 0.5], ["S", "2m", 0.2467, 0, 0.7399], ["S", "2n", 0.2418, 0.5, 0.2483]], "relaxed_in": "r²SCAN", "starting_structure": "a calculated one from the Alexandria database"}, "ground_state": {"method": "r²SCAN", "program": "dft", "energy_above_hull_meV_per_atom": 59, "magnetic_order": "none"}, "notes_on_the_results": {"notes": ["The undoped crystal's own electrons and holes change the coefficient by 10 μV/K or more up to 10¹⁹ per cm³ at 900 K, and the second set's often at heavier doping and lower temperature too. Those values hang on the gap, and on giving electrons and holes the same relaxation time. r²SCAN usually makes a gap too narrow. HSE06 gives these bands a gap of 1.05 eV.", "The bands have a gap of 0.74 eV, against a gap of 0.95 eV without spin–orbit coupling. r²SCAN puts empty f bands too low and filled ones too high, so these results would be unreliable if the narrow f bands of La lay near a band edge, which this calculation doesn't tell.", "Within 0.3 eV of their bottom, the conduction bands have minima at the zone-boundary point k = (0.5, 0, 0) (one valley), at the zone-boundary point k = (0, 0, 0.5) (one valley, 0.03 eV higher) and at Γ (one valley, 0.11 eV higher). Here k is in the reciprocal axes of the conventional cell. Valleys with a barrier of under 15 meV between them count as one.", "The undoped values hang on the gap, and the coefficient above all on the assumption that electrons and holes have the same relaxation time. At 600 and 900 K the two sets disagree even in its sign, so the bands alone don't settle it. At 600 K they hold only for a perfect crystal, since a real one's defects can outnumber so few carriers. At 300 K the gap is too wide for the sums to give them.", "The highest power factor is sought among the dopings of 10¹⁷ to 10²¹ per cm³ that give the coefficient the carriers' own sign, and leave the Fermi level within 0.5 eV of the gap. At 300 K its coefficient is under 100 μV/K in size, so the carriers' own conduction of heat would leave a poor thermoelectric."]}, "run_times": {"this_property": ["r²SCAN+SOC single point with band energies, 4 runs (8 atoms, 54 k-points): from 11 s (bands at 24 k-points) to 62 s (bands at 297 k-points) on 16 vCPUs (Intel Xeon), summing to 2.6 min.", "BoltzTraP2, band interpolation and Boltzmann transport (8 atoms, 5 bands, 611 irreducible k-points): 22 s on 4 vCPUs (AMD EPYC).", "BoltzTraP2, band interpolation and search for valleys (8 atoms, 5 bands, 611 irreducible k-points): 22 s on 4 vCPUs (AMD EPYC).", "Together these used 45 vCPU-minutes."]}}